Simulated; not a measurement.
{"formula": "Sr2CuGaO3S", "space_group": "P4/nmm", "property": "point defect", "of": {"defect": "Ga vacancy"}, "method": {"name": "HSE06 supercell at one k-point, with the atoms held where r²SCAN left them after a search in PBEsol, and corrected for its size", "program": "VASP 6.6.1, with our DFT code for the band gap and the permittivities, and pydefect 0.10.1 for the correction"}, "notes": ["Charges from +1 to −3 were calculated, in a supercell of 128 atoms whose images lie 10.9 Å apart. There, at one mean-value k-point, away from Γ, VASP relaxed 23 defect structures with PBEsol, and then, with r²SCAN, the best at each charge that the defect held. A relaxation stops, often at its first step in the second functional, once it is predicted to gain under 4 meV more in the first or 8 meV in the second, and that gain is counted. One that runs out of steps may have up to 50 meV left. The size correction (after Kumagai and Oba) uses a static permittivity of 13.2 to 16.0 by axis.", "The remaining notes are on the crystal's structure and ground state.", "r²SCAN puts Cu's and Ag's filled d levels too high, so such a compound's gap is typically 0.8 to 1.5 eV too narrow, and can close."], "caution": "Some of these results are doubtful; see the notes after them.", "structure": {"origin_choice": 2, "cell": {"a": 3.858, "c": 15.749}, "sites": [["Sr", "2c", 0.25, 0.25, 0.1843], ["Sr", "2c", 0.25, 0.25, 0.4133], ["Cu", "2a", 0.75, 0.25, 0], ["Ga", "2c", 0.25, 0.25, 0.6884], ["O", "2c", 0.25, 0.25, 0.5693], ["O", "4f", 0.75, 0.25, 0.2884], ["S", "2c", 0.25, 0.25, 0.9099]], "relaxed_in": "r²SCAN", "starting_structure": "a calculated one from the Materials Project"}, "values": {"stable_charges": null, "transition_levels": null}, "ground_state": {"method": "r²SCAN", "program": "our DFT code", "energy_above_hull_meV_per_atom": 15, "magnetic_order": "none"}, "notes_on_the_results": {"notes": ["VASP then ran HSE06 on two of the defect's structures and on the perfect cell, with the atoms held. Those are the states that were stable in r²SCAN or might become so, and the hybrid hasn't tested any other charge. The valence-band top is the perfect cell's highest level, moved by r²SCAN's step from its k-point to the true top, and the gap of 2.1 eV is HSE06's by our DFT code.", "Its levels in HSE06 aren't settled, since not every run finished soundly.", "Counting from the valence-band top, the study from r²SCAN's energies, in the same gap, has (0/−1) not settled; (−1/−3) not settled. Not all of that study's levels are settled.", "These further numbers aren't settled. HSE06 has only a state at a charge of −3, and so no level."], "on_the_method": {"known_error": "This sort of defect wasn't checked systematically, but donors' levels deeper than 0.1 eV were 0.3 eV from measured ones on average, and anion vacancies' 0.5 eV."}}, "run_times": {"this_property": ["Our DFT code, r²SCAN single point (16 atoms, 36 k-points): 10 s on 4 vCPUs (AMD EPYC).", "Our DFT code, HSE06 single point (16 atoms, 98 k-points): 77 s on 16 vCPUs (AMD EPYC).", "Our DFT code, r²SCAN single point with band energies (16 atoms, 98 k-points, bands at 4 k-points): 14 s on 4 vCPUs (AMD EPYC).", "Our DFT code, r²SCAN DFPT Γ-point phonons, permittivity and Born charges with their ground state (16 atoms, 98 k-points, further k-points of its own for the field's response): 64 s on 16 vCPUs (AMD EPYC).", "pydefect, finite-size charge corrections, 32 runs: 2 to 18 s each on 4 vCPUs (AMD EPYC), summing to 1.9 min.", "Its runs, timed or not, include those on the perfect crystal, and the semilocal search for the defect's structures."]}}